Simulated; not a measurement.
{"formula": "Sr3In4Ga2", "space_group": "C2/m", "property": "orbital make-up of the electronic states", "method": {"name": "r²SCAN, with Löwdin's projections of the states", "program": "our DFT code", "known_error": "In our tests on 61 crystals, our DFT code and VASP agreed within 0.05 eV on a centre and 1 point on a share nine times in ten, but another choice of orbitals often changes a share by 10 to 60% of itself, and typically moves a centre by 0.1 eV, or by 0.3 for an early metal's d and 0.7 for a metal's p."}, "notes": ["Our DFT code projects the states on free atoms' orbitals, made orthogonal by Löwdin's method, and our own script averages over energy, so counts and shares are approximate.", "A shell's centre is the mean energy of the middle 80% of its filled states, over all its element's atoms, and its marks are the means around their 10% and 90% points. Its count includes its share of the bonds, so a formally empty shell has one too.", "Energies are from the Fermi level, and states are counted down to −17 eV. A shell may have gaps between its marks, so its centre is a mean and needn't be a level. Weight in a distant band can pull a mark far out, and the centre too.", "Densities of states are of both spins, and are converged to about 5%, except beside narrow peaks and in dips. Those at the Fermi level are averaged over about 0.1 eV, so beside a steep edge they take in its tail.", "The rest of the states lies in shells that aren't named, such as most elements' outer s, or in no orbital, as between the atoms. Most metals' empty p shells aren't projected on, so their neighbours' counts and shares take in part of that weight.", "The empty d shell of Sr is projected on for the shares, and not for the counts.", "The d shell of Sr is wide enough to take in part of the neighbours' states, so its weight at the Fermi level can be too high.", "These states are calculated without spin–orbit coupling, which would split In 5p."], "structure": {"cell": {"a": 11.719, "b": 4.873, "c": 9.429, "beta": 105.9}, "sites": [["Sr", "2a", 0, 0, 0], ["Sr", "4i", 0.3643, 0, 0.3171], ["In", "4i", 0.1016, 0, 0.4262], ["In", "4i", 0.283, 0, 0.9394], ["Ga", "4i", 0.331, 0, 0.6705]], "relaxed_in": "r²SCAN", "starting_structure": "a calculated one from the Alexandria database"}, "values": {"filled_shells": {"In 5s": {"electrons_per_atom": 1.2, "centre_eV": -5.83, "lower_mark_eV": -8.1, "upper_mark_eV": -2.7}, "In 5p": {"electrons_per_atom": 2.5, "centre_eV": -2.27, "lower_mark_eV": -6.3, "upper_mark_eV": -0.5}, "Ga 4s": {"electrons_per_atom": 1.2, "centre_eV": -6.45, "lower_mark_eV": -8.5, "upper_mark_eV": -2.8}, "Ga 4p": {"electrons_per_atom": 2.5, "centre_eV": -2.54, "lower_mark_eV": -6.3, "upper_mark_eV": -0.7}}, "states_at_the_fermi_level_per_eV_per_atom": 0.33, "mean_states_per_eV_per_atom_in_ranges_from_the_fermi_level": {"−1.5 to 0 eV": 0.48, "−0.3 to 0 eV": 0.35, "0 to 0.3 eV": 0.33, "0 to 1.5 eV": 0.46}, "shares_at_the_fermi_level_percent": {"In 5p": 43, "Sr 4d": 34, "Ga 4p": 15, "In 5s": 3, "Ga 4s": 2, "the rest": 4}, "states_at_the_fermi_level_per_eV_per_atom_of_its_element": {"Sr 4d": 0.33, "In 5s": 0.019, "In 5p": 0.32, "Ga 4s": 0.032, "Ga 4p": 0.22}}, "ground_state": {"method": "r²SCAN", "program": "our DFT code", "energy_above_hull_meV_per_atom": 74, "magnetic_order": "none"}, "notes_on_the_results": {"notes": ["Within 1.5 eV of the Fermi level the density of states, per eV and atom and averaged over about 0.1 eV, is highest (0.73) at +1.25 eV. Within 1.5 eV of the Fermi level it is lowest (0.32) at +0.10 eV."]}, "run_times": {"this_property": ["Our DFT code, r²SCAN single point with density of states, 2 runs (9 atoms, 256 k-points, 1,800-point k-mesh for the density of states): 59 to 92 s each on 16 vCPUs (Intel Xeon).", "Of these, the runs added for the analysis of the shells (methods run: r²SCAN) used 25 vCPU-minutes.", "Of these, the runs added for the analysis of the Fermi level (methods run: r²SCAN) used 16 vCPU-minutes.", "A calculation may also rest on runs that weren't added for it."]}}